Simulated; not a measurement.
{"formula": "Ba3P2Se8", "space_group": "P2_1/c", "property": "point defect", "of": {"defect": "Br on Se's site", "site": ["Se", "4e", 0.1248, 0.5472, 0.1537]}, "method": {"name": "r²SCAN+rVV10 supercell at one k-point, searched from several starting structures in PBEsol, corrected for its size, and set against HSE06's band edges", "program": "VASP 6.6.1, with our DFT code for the band edges and the permittivity, and pydefect 0.10.1 for the correction"}, "notes": ["Br₂ is taken as no richer than at 1000 K and 1 bar, and all else is at 0 K.", "The remaining notes are on the crystal's structure and ground state.", "The gap in r²SCAN+rVV10 is typically 20 to 30% too narrow, by our tests."], "caution": "Some of these results are doubtful; see the notes after them.", "values": {"host_band_gap_eV": 2.04, "stable_charges": [1, 0, -1], "transition_levels": [{"charges": "+1/0", "above_valence_band_eV": 1.08, "below_conduction_band_eV": 0.95}, {"charges": "0/-1", "above_valence_band_eV": 1.19, "below_conduction_band_eV": 0.84}], "formation_energy_with_fermi_level_at_valence_band_top_eV": {"+1": 0.45, "0": 1.53, "-1": 2.73}, "formation_energy_with_fermi_level_in_mid_gap_eV": 1.47, "growth_for_these_energies": {"favours_the_defect": "most", "chemical_potentials_from_elements_at_0_K_eV": {"Br": -1.51, "Se": -0.14}, "in_equilibrium_with": ["the phases into which the crystal would decompose, in its place", "solid BaSe from the Materials Project", "solid BaSe₃ from the Materials Project", "solid BaBr₂ from the Materials Project"]}, "unpaired_electrons": {"+1": 0, "0": 1, "-1": 0}, "capture_of_a_carrier": {"charge_before": 0, "captures": "hole", "zero_phonon_line_eV": 1.08, "relaxation_energy_eV": 0.71, "mean_phonon_energy_meV": 15, "huang_rhys_factor": 48.2, "classical_barrier_to_nonradiative_capture_eV": 0.05, "emission_peak_if_radiative_eV": null, "emission_width_at_300_K_eV": null}}, "structure": {"cell": {"a": 18.019, "b": 6.888, "c": 12.241, "beta": 89.69}, "sites": [["Ba", "4e", 0.0783, 0.0083, 0.1478], ["Ba", "4e", 0.2545, 0.0682, 0.4719], ["Ba", "4e", 0.4231, 0.516, 0.3271], ["P", "4e", 0.1389, 0.5459, 0.3326], ["P", "4e", 0.3619, 0.0206, 0.1673], ["Se", "4e", 0.0695, 0.716, 0.8975], ["Se", "4e", 0.0908, 0.2309, 0.8927], ["Se", "4e", 0.1248, 0.5472, 0.1537], ["Se", "4e", 0.2486, 0.5856, 0.409], ["Se", "4e", 0.2513, 0.1429, 0.2005], ["Se", "4e", 0.3781, 0.7345, 0.0913], ["Se", "4e", 0.4199, 0.0098, 0.326], ["Se", "4e", 0.421, 0.2345, 0.0646]], "relaxed_in": "r²SCAN+rVV10", "starting_structure": "a calculated one from the Materials Project"}, "ground_state": {"method": "r²SCAN+rVV10", "program": "our DFT code", "energy_above_hull_meV_per_atom": 7, "magnetic_order": "none"}, "notes_on_the_results": {"notes": ["Charges from +1 to −1 were calculated, in a supercell of 104 atoms whose images lie 13.8 Å apart. There, at one mean-value k-point, away from Γ, VASP relaxed 13 defect structures with PBEsol, and then, with r²SCAN+rVV10, the best at each charge that the defect held. A relaxation stops, often at its first step in the second functional, once it is predicted to gain under 4 meV more in the first or 8 meV in the second, and that gain is counted. One that runs out of steps may have up to 50 meV left. The size correction (after Kumagai and Oba) uses a static permittivity of 11.2 to 13.6 by axis. Of three sites it is on the one that is lowest at a charge of +1, by 0.08 and 0.29 eV in PBEsol. Its other charges were started only there, and on another site its levels may differ. Of the eight sites that Se has, only three were calculated.", "Aligned by the mean electrostatic potential, HSE06's valence-band top lies 0.31 eV below r²SCAN+rVV10's, and its conduction-band bottom 0.25 eV above r²SCAN+rVV10's, whose gap is 1.48 eV with the supercell's settings. Unless it is said below, a deep level stays put while those edges move, so its depth changes by that edge's shift.", "At a charge of +1, it has 1 P at 2.40 Å and 2 Ba at 3.34 Å, where Se had 1 P at 2.21 Å and 2 Ba at 3.29 to 3.32 Å. At a charge of 0, with one unpaired electron and 71% of the atoms' spin on one P, one Se and one Br, it has 1 P at 2.89 Å, 3 Ba at 3.24 to 3.51 Å and 1 Se at 3.47 Å, where Se had 1 P at 2.21 Å, 2 Ba at 3.29 to 3.32 Å and 1 Se at 3.49 Å, and lies 0.6 Å off the site. At a charge of −1, it has 1 P at 3.07 Å, 4 Ba at 3.25 to 3.86 Å and 5 Se at 3.34 to 3.69 Å, where Se had 1 P at 2.21 Å, 2 Ba at 3.29 to 3.32 Å and 2 Se at 3.49 to 3.55 Å, and lies 1.0 Å off the site.", "These energies put the crystal 7 meV per atom above its competing phases of other formulas, which is within the functional's error, so it is taken as level with them, which narrows the chemical potentials' range or fixes them.", "At a charge of 0 the defect can capture a hole from the valence-band top, which frees 1.08 eV. The atoms then move, by 12.3 amu^½ Å in mass-weighted distance, and give 0.71 eV to phonons, so the emission peaks at 0.37 eV. Of that relaxation, 0.09 eV is the correction for the cell's size, mostly for the ions' polarisation beyond it. The motion and its forces are only those within the cell. By the forces that set off that motion, the phonons' mean energy is 15 meV, and so the Huang–Rhys factor is 48. That makes the band 0.24 eV wide at half its height in the cold, and 0.46 eV at 300 K. The two states' parabolas cross 0.05 eV up, which is the classical barrier to capture without light. Any error in HSE06's gap passes into these energies. Stiff modes rule the phonons' mean energy, so the Huang–Rhys factor is a lower bound. By these energies so much of what the capture frees goes to phonons that it would hardly give light, so its peak and width are only for information. In our tests in GaN, this method's emission peaks were 0.15 to 0.9 eV too low.", "The charge 0 is stable by only 0.06 eV, which is within this method's error, so it may not be stable at all. Only the nearest neighbours are listed, so longer bonds may be left out.", "The remaining notes are on the crystal's structure and ground state.", "Learned potentials relaxed some other structures of this formula and put them higher, and DFT didn't calculate them, so one may still be lower."], "on_the_method": {"known_error": "Twenty donors' levels were 0.15 eV from measured ones on average, but the seven deeper than 0.1 eV were 0.4 off and the worst 1.4; formation energies were 0.5 eV off for Schottky and Frenkel pairs, nearly all in halides, and a like calculation of neutral oxygen vacancies was 0.8 eV off."}}, "run_times": {"this_property": ["Our DFT code, r²SCAN single point, 2 runs (52 atoms): 12 s (8 k-points) and 31 s (30 k-points) on 16 vCPUs (AMD EPYC).", "Our DFT code, r²SCAN single point with band energies, 3 runs (52 atoms): from 19 s (8 k-points, bands at 5 k-points) to 51 s (8 k-points, bands at 32 k-points) on 16 vCPUs (AMD EPYC), summing to 1.7 min.", "Our DFT code, HSE06 single point (52 atoms, 4 k-points): 7.3 min on 32 vCPUs (AMD EPYC).", "Our DFT code, r²SCAN DFPT Γ-point phonons, permittivity and Born charges with their ground state (52 atoms, 12 k-points, further k-points of its own for the field's response): 15 min on 16 vCPUs (AMD EPYC).", "pydefect, finite-size charge corrections, 14 runs: 2 to 4 s each on 4 vCPUs, summing to 32 s.", "Its runs, timed or not, include those on the perfect crystal, and any on an element, but not those behind its hull of competing phases."]}}